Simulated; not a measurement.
{"material": "amorphous SiO₂/largely crystalline HfO₂ with an oxide layer of 75% Zr and 25% Sn", "family": "dipole layers between amorphous silica and largely crystalline hafnia", "design": {"dopant": "Zr", "codopant": "Sn", "share": 25}, "added_cations_1e14_per_cm2": {"Sn": 1.81, "Zr": 5.44}, "method": "Learned potentials made this structure. NEP89 quenched the two films, and PET-MAD relaxed them, and then, with every mass set to 25 u, melted the middle of the stack at 5000 K, held it at 3200 K for 4.5 ps, cooled it to 1400 K in 9 ps and then to 100 K, and relaxed it. r²SCAN at 500 eV (PAW, Γ point, dipole correction) then relaxed it for up to 12 steps, towards 0.12 eV/Å. Atoms tagged 0 stayed where the potentials put them, and those tagged 2 moved as one body. The undoped stacks' and crystalline oxides' values were calculated beforehand in the DFT code, with the same PAW files. A threshold shift is the vacuum step of a blank, which is the same stack with a layer of HfO₂, less this stack's.", "check_against_measurements": "This method missed its check: for six elements, differences between mean shifts were 0.32 V off, where 0.25 was allowed and predicting no change gives 0.44. That supports a large change's direction, and not its size. The other quantities are unchecked. No measured shift was compared for Sn. No measured shift was compared for Zr.", "limits": "There is no silicon channel, gate metal or fixed charge, and the layer was put at the interface by hand. The potentials have no explicit long-range electrostatics. PET-MAD's energies favour large dipoles more than r²SCAN's do, so it probably exaggerates differences between layers. The slab's free faces can set its gap. The melt's height is fixed by an assumed volume for each oxide, which the added thickness mostly repeats.", "note": "This is one small glass. Its step scatters from glass to glass by 0.6 to 1.2 V, depending on the layer, so only the mean of many is a prediction. A state's shares are as the DFT code divides it among the atoms, and another division would give other shares.", "zero_of_the_shifts": "The blank only adds HfO₂ to HfO₂, which should shift nothing, yet its vacuum step lies 0.26 ± 0.05 V from that of the stack with no layer, for an unknown cause. So the zero of these shifts is unsure by about that much, and those from the blank were mostly more negative than the measured ones. This layer's mean shift is negative from the blank and positive from the stack with no layer, so the calculation doesn't show which way it moves a threshold.", "threshold_shift_of_all_cells_V": {"mean": -0.15, "standard_error": 0.069, "cells": 124, "mean_from_the_stack_with_no_layer": 0.107}, "r2SCAN": {"vacuum_step_hafnia_less_silica_eV": -1.162, "slab_gap_eV": 3.901, "highest_filled_state_shares": {"Si": 0.0, "O": 0.94, "Hf": 0.04, "Zr": 0.02, "Sn": 0.0}, "lowest_empty_state_shares": {"Si": 0.04, "O": 0.54, "Hf": 0.01, "Zr": 0.11, "Sn": 0.29}, "threshold_shift_V": -0.813, "largest_force_left_eV_per_angstrom": 0.337, "dopants": {"Sn": {"effective_coordination_number": 4.42, "oxygen_bond_angstrom": 1.99, "share_of_its_oxygens_on_Si": 0.4, "share_of_its_oxygens_on_Hf": 0.3}, "Zr": {"effective_coordination_number": 5.31, "oxygen_bond_angstrom": 2.077, "share_of_its_oxygens_on_Si": 0.25, "share_of_its_oxygens_on_Hf": 0.64}}, "Si_O_Si_bridges": 43, "oxygens_on_one_Si": 10, "O_O_bonds": 0}, "structure_from_the_learned_potentials": {"cell_angstrom": [10.5, 10.5, 29.0], "elements": "Si Si O O O Si O Si Si O O Si O O Si O O O O O O Si O O Si Si Si Si O O O Si O O O O Si O Si O O O O O Si O O O Si O O Si O Si O O Si O O O Si O Si O O O O O Si O Si O O O O Hf O Hf O Hf O O Hf O Hf Hf O O Hf O O O Hf O Hf O Hf O O O Hf O Hf O Hf Hf O Hf O O O O O O O O O O O O Hf O O O O Hf Hf O O Hf O O O Hf Hf Hf O Hf O O Hf O O O O O O O O Zr O Sn O Zr O Sn Zr O O Zr Zr O O O O O O Zr", "tags": "011011000100011110110110101111011001110111111100100100111010000011000100212111112222122221121212211111221112212111212121221212121222212221112211111111111111111111111111", "positions_angstrom": [[5.265, 9.789, 6.133], [7.576, 5.763, 9.188], [8.861, 7.275, 16.803], [4.364, 3.748, 6.538], [8.61, 5.22, 10.297], [1.241, 5.763, 12.125], [2.082, 4.79, 7.188], [4.171, 7.804, 8.146], [0.012, 1.104, 6.86], [5.957, 8.827, 11.515], [4.382, 6.175, 7.866], [0.307, 8.926, 5.868], [2.952, 1.602, 7.343], [10.238, 1.011, 13.48], [10.09, 8.298, 11.152], [7.83, 3.052, 13.159], [6.912, 6.673, 12.848], [5.263, 8.869, 7.51], [9.292, 2.725, 10.746], [0.214, 9.639, 11.8], [6.665, 4.502, 8.658], [4.416, 8.239, 11.198], [1.78, 2.921, 9.104], [0.81, 10.486, 5.972], [0.96, 0.196, 12.851], [8.231, 9.89, 6.105], [6.069, 5.846, 13.94], [7.144, 7.613, 11.593], [2.663, 5.068, 11.753], [1.995, 1.084, 11.97], [0.596, 0.721, 8.358], [7.988, 2.389, 11.711], [1.384, 6.2, 13.666], [3.448, 6.298, 5.497], [4.139, 8.991, 5.207], [8.606, 8.264, 11.928], [3.227, 0.386, 11.219], [6.752, 2.738, 10.705], [2.056, 1.378, 8.676], [3.422, 9.347, 11.799], [9.556, 8.301, 9.631], [10.184, 5.291, 18.297], [6.857, 6.926, 10.135], [4.448, 6.779, 11.798], [9.858, 4.19, 10.268], [5.158, 4.743, 13.08], [1.498, 8.148, 5.077], [10.365, 4.466, 8.665], [1.371, 5.98, 15.292], [6.758, 9.815, 5.446], [2.825, 8.132, 7.288], [5.836, 3.446, 9.607], [8.307, 6.558, 7.958], [2.994, 7.885, 5.68], [4.026, 8.128, 9.671], [2.876, 0.409, 9.651], [4.26, 5.151, 11.766], [8.932, 0.849, 6.497], [0.674, 7.115, 11.366], [9.318, 9.075, 5.179], [3.603, 5.219, 6.758], [0.397, 2.699, 6.749], [4.455, 2.186, 7.144], [5.073, 0.924, 6.307], [4.748, 4.343, 10.446], [0.272, 4.618, 11.525], [5.297, 2.321, 8.543], [10.45, 8.149, 7.287], [1.056, 3.74, 7.858], [1.838, 9.975, 13.994], [9.045, 8.014, 8.116], [8.076, 9.159, 7.538], [2.013, 5.609, 23.863], [1.989, 9.635, 20.195], [9.009, 5.608, 23.86], [6.898, 8.322, 19.124], [1.338, 7.33, 16.211], [3.766, 5.729, 19.763], [9.83, 8.834, 14.688], [7.163, 0.854, 19.958], [9.002, 2.799, 23.919], [2.008, 0.358, 23.869], [0.26, 1.65, 23.497], [0.264, 0.396, 21.914], [8.469, 1.52, 17.352], [9.015, 9.488, 22.4], [9.014, 0.36, 23.871], [0.259, 3.123, 22.111], [3.761, 6.898, 23.495], [6.846, 5.222, 17.791], [3.977, 4.514, 18.159], [5.51, 8.048, 23.922], [7.27, 5.228, 19.793], [5.506, 0.358, 23.856], [10.294, 8.631, 16.601], [7.269, 0.391, 21.913], [2.012, 4.236, 22.392], [9.129, 4.425, 20.332], [2.055, 6.864, 19.846], [5.48, 4.305, 20.238], [5.447, 2.955, 18.176], [3.82, 6.948, 17.964], [9.006, 4.234, 22.394], [7.247, 5.645, 21.913], [0.444, 3.256, 19.386], [3.43, 0.74, 19.665], [8.462, 3.211, 16.279], [5.504, 4.238, 22.396], [2.013, 2.8, 23.92], [9.458, 1.689, 19.333], [2.011, 8.05, 23.921], [7.143, 5.13, 14.95], [8.398, 6.999, 19.715], [6.734, 9.52, 14.036], [7.265, 8.369, 22.11], [7.274, 10.336, 18.189], [5.506, 5.606, 23.874], [1.02, 3.163, 17.564], [3.749, 0.389, 21.908], [4.469, 9.941, 15.591], [5.512, 9.48, 22.392], [5.503, 2.798, 23.92], [2.565, 2.094, 15.28], [3.762, 8.365, 22.102], [5.144, 3.871, 16.17], [3.756, 1.649, 23.489], [10.449, 6.495, 19.807], [3.758, 3.113, 22.095], [5.919, 9.613, 20.302], [7.26, 6.898, 23.497], [0.264, 8.369, 22.1], [0.265, 5.646, 21.908], [7.253, 3.118, 22.101], [0.085, 10.427, 19.498], [0.264, 6.902, 23.491], [2.013, 9.486, 22.394], [3.765, 5.642, 21.911], [5.143, 5.991, 16.785], [4.664, 1.054, 11.438], [5.711, 6.794, 19.757], [7.256, 1.652, 23.491], [9.016, 8.048, 23.923], [1.97, 4.319, 20.251], [6.223, 8.116, 17.201], [10.484, 5.165, 15.471], [3.913, 9.753, 18.51], [5.619, 1.624, 14.124], [5.281, 1.616, 19.837], [3.672, 1.92, 17.881], [2.684, 0.204, 15.615], [7.779, 0.737, 12.015], [5.916, 0.306, 12.734], [1.67, 9.734, 17.054], [6.286, 9.953, 16.171], [1.528, 1.532, 19.683], [2.786, 3.41, 16.704], [6.746, 2.987, 14.999], [9.864, 10.478, 17.534], [6.333, 1.639, 16.746], [8.783, 10.166, 13.823], [2.473, 8.394, 18.419], [7.343, 2.664, 18.868], [5.112, 6.684, 14.927], [8.826, 9.758, 20.294], [8.166, 0.478, 15.549], [0.233, 8.285, 18.765], [2.702, 5.174, 15.778], [8.907, 5.314, 16.576]]}, "structure_after_r2SCAN": {"cell_angstrom": [10.5, 10.5, 29.0], "elements": "Si Si O O O Si O Si Si O O Si O O Si O O O O O O Si O O Si Si Si Si O O O Si O O O O Si O Si O O O O O Si O O O Si O O Si O Si O O Si O O O Si O Si O O O O O Si O Si O O O O Hf O Hf O Hf O O Hf O Hf Hf O O Hf O O O Hf O Hf O Hf O O O Hf O Hf O Hf Hf O Hf O O O O O O O O O O O O Hf O O O O Hf Hf O O Hf O O O Hf Hf Hf O Hf O O Hf O O O O O O O O Zr O Sn O Zr O Sn Zr O O Zr Zr O O O O O O Zr", "tags": "011011000100011110110110101111011001110111111100100100111010000011000100212111112222122221121212211111221112212111212121221212121222212221112211111111111111111111111111", "positions_angstrom": [[5.265, 9.789, 6.133], [7.572, 5.753, 9.167], [8.739, 6.926, 16.582], [4.364, 3.748, 6.538], [8.593, 5.206, 10.282], [1.201, 5.704, 12.027], [2.082, 4.79, 7.188], [4.171, 7.804, 8.146], [0.012, 1.104, 6.86], [5.9, 8.758, 11.422], [4.382, 6.175, 7.866], [0.307, 8.926, 5.868], [2.952, 1.602, 7.343], [10.204, 0.855, 13.567], [10.063, 8.263, 11.131], [7.804, 2.913, 13.111], [6.889, 6.55, 12.739], [5.263, 8.869, 7.51], [9.248, 2.674, 10.665], [0.164, 9.565, 11.872], [6.665, 4.502, 8.658], [4.353, 8.181, 11.182], [1.789, 2.922, 9.095], [0.81, 10.486, 5.972], [0.98, 0.057, 13.011], [8.231, 9.89, 6.105], [6.016, 5.707, 13.799], [7.084, 7.56, 11.534], [2.604, 5.027, 11.578], [2.003, 0.956, 12.123], [0.596, 0.721, 8.358], [7.962, 2.311, 11.645], [1.4, 6.129, 13.557], [3.448, 6.298, 5.497], [4.139, 8.991, 5.207], [8.544, 8.222, 11.849], [3.169, 0.302, 11.245], [6.713, 2.731, 10.694], [2.056, 1.378, 8.676], [3.362, 9.262, 11.821], [9.552, 8.338, 9.612], [10.095, 4.783, 18.043], [6.817, 6.905, 10.066], [4.405, 6.715, 11.756], [9.816, 4.149, 10.24], [5.09, 4.624, 12.949], [1.498, 8.148, 5.077], [10.365, 4.466, 8.665], [1.235, 5.624, 15.097], [6.758, 9.815, 5.446], [2.825, 8.132, 7.288], [5.832, 3.443, 9.585], [8.307, 6.558, 7.958], [2.994, 7.885, 5.68], [3.944, 8.118, 9.658], [2.753, 0.376, 9.696], [4.195, 5.093, 11.665], [8.932, 0.849, 6.497], [0.619, 7.053, 11.28], [9.318, 9.075, 5.179], [3.603, 5.219, 6.758], [0.397, 2.699, 6.749], [4.455, 2.186, 7.144], [5.073, 0.924, 6.307], [4.698, 4.328, 10.338], [0.213, 4.542, 11.512], [5.297, 2.321, 8.543], [10.45, 8.149, 7.287], [1.056, 3.74, 7.858], [1.736, 9.703, 14.124], [9.045, 8.014, 8.116], [8.076, 9.159, 7.538], [1.71, 4.946, 23.536], [1.756, 9.005, 19.892], [8.706, 4.946, 23.532], [6.863, 7.823, 18.974], [1.227, 6.913, 16.13], [3.52, 5.09, 19.407], [9.643, 8.521, 14.436], [6.868, 0.404, 19.686], [8.699, 2.137, 23.592], [1.705, -0.304, 23.542], [-0.043, 0.988, 23.17], [-0.039, -0.266, 21.586], [8.291, 1.164, 17.155], [8.712, 8.825, 22.072], [8.711, -0.303, 23.543], [-0.044, 2.46, 21.783], [3.458, 6.236, 23.168], [7.024, 5.04, 17.548], [3.31, 3.648, 18.039], [5.207, 7.386, 23.595], [7.045, 4.588, 19.459], [5.203, -0.304, 23.528], [10.126, 8.279, 16.319], [6.966, -0.271, 21.585], [1.709, 3.574, 22.064], [8.863, 3.731, 20.015], [1.868, 6.277, 19.563], [5.175, 3.734, 19.86], [5.014, 2.382, 17.878], [3.63, 6.277, 17.645], [8.703, 3.571, 22.066], [6.944, 4.982, 21.586], [0.08, 2.644, 19.237], [3.131, 0.069, 19.327], [8.254, 2.899, 16.132], [5.201, 3.576, 22.068], [1.71, 2.138, 23.592], [9.053, 1.072, 19.228], [1.708, 7.388, 23.594], [7.047, 4.941, 14.8], [8.254, 6.363, 19.619], [6.69, 9.35, 13.803], [6.962, 7.706, 21.783], [7.048, 9.977, 17.943], [5.203, 4.944, 23.546], [0.361, 2.396, 17.302], [3.446, -0.273, 21.58], [4.414, 9.669, 15.259], [5.209, 8.817, 22.065], [5.2, 2.136, 23.592], [2.327, 1.661, 15.09], [3.459, 7.702, 21.775], [5.205, 3.702, 16.254], [3.453, 0.987, 23.162], [10.261, 5.956, 19.578], [3.455, 2.45, 21.767], [5.647, 9.007, 19.981], [6.957, 6.235, 23.17], [-0.039, 7.706, 21.773], [-0.038, 4.983, 21.581], [6.95, 2.456, 21.773], [-0.174, 9.816, 19.228], [-0.039, 6.24, 23.164], [1.71, 8.824, 22.066], [3.462, 4.979, 21.584], [5.328, 5.87, 16.661], [4.641, 0.921, 11.291], [5.559, 6.19, 19.297], [6.953, 0.99, 23.164], [8.713, 7.386, 23.595], [1.59, 3.705, 19.987], [6.17, 7.78, 17.015], [10.31, 4.862, 15.083], [3.648, 9.132, 18.086], [5.459, 1.556, 13.894], [4.941, 1.022, 19.513], [3.27, 1.19, 17.501], [2.68, -0.144, 15.808], [7.749, 0.652, 11.86], [5.891, 0.218, 12.595], [1.376, 9.319, 17.004], [6.203, 9.63, 15.916], [1.22, 0.921, 19.417], [2.113, 2.923, 16.537], [6.599, 2.807, 14.879], [9.568, 10.002, 17.322], [6.092, 1.237, 16.463], [8.76, 9.978, 13.591], [2.211, 7.728, 18.083], [6.99, 2.295, 18.604], [5.059, 6.524, 14.796], [8.497, 9.067, 19.95], [8.04, 0.225, 15.348], [0.001, 7.737, 18.529], [2.384, 4.6, 15.553], [8.829, 4.956, 16.362]]}, "run_times": ["melt and quench of 2 cells with the learned potential PET-MAD, 64 runs (168 atoms): 4,384 to 7,392 s each on 4 vCPUs (AMD EPYC).", "r²SCAN relaxation, 128 runs (168 atoms): 112 to 1,447 s each on 16 vCPUs (AMD EPYC, Intel Xeon).", "HSE06 single point, 4 runs (168 atoms): 461 to 690 s each on 16 vCPUs (AMD EPYC, Intel Xeon)."]}